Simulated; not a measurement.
{"step": "CH3CH2NCH2* → CH2CH2NCH2* + H*", "face": "Ni₂Al₃(10-11)", "about": "Part of a network of reactions for the thermal atomic layer deposition of Ni2Al3 on itself. The slab was cut from the crystal at rev-vdW-DF2's lattice (a = 4.023, c = 4.895 Å), and is 8.5 Å thick, with its lowest 56% of atoms held and Al outermost. In rev-vdW-DF2 it had the lowest surface energy of 27 endings of 9 low-index faces that aren't polar, each in its smallest cell, at chemical potentials midway between those of the film's equilibria with its two neighbouring solids. In rev-vdW-DF2's tests of this slab with Cl, CO and an adatom, a finer k-mesh than the energies' moved an energy of adsorption by up to 0.01 eV (0.9%), a wider cell (where the site was the same) by 0.01 eV (0.9%), and more held layers by 0.04 eV (2.9%), where the percentages are of those energies' mean size.", "method": "Plane-wave PAW DFT in our DFT code. rev-vdW-DF2 made the structures and vibrations, from starts that learned potentials proposed, and r²SCAN+rVV10, optB88-vdW and RPBE are single points on those structures. optB88-vdW is close kin to rev-vdW-DF2, so their agreement shows little, and RPBE has no dispersion, so it binds large fragments too weakly. A star marks what is adsorbed. Each fragment is alone in its cell on a clean face, where a film that grows is crowded and rough. Energies are electronic, with no zero-point energy unless they say so. The slab is Al60Ni30, with its lowest 50 atoms held, in a cell of 1.21 nm² by 27.5 Å, with a dipole correction. Its k-mesh is 2×2 shifted for structures and 3×3 for energies, which are extrapolated from a Gaussian smearing of 0.2 eV. Each energy had a search for lower electronic states. rev-vdW-DF2's also tested for a magnet, and the other methods have spin only where it found one. Wavenumbers are with the slab held still, so by the reduced mass the stretch of a bond to one of its atoms is too low, by up to about half where that atom is much the lighter. Reactants and products are each at their lowest found, and apart, from runs that aren't among those timed here. Free molecules and solids were relaxed in rev-vdW-DF2 too, in cells and meshes of their own, and each method has one cutoff for them and the slab. Atoms count as bonded within 1.22 times the sum of their covalent radii plus 0.1 Å, and hollows of different stacking aren't told apart.", "search": "The learned potential PET-MAD began 18 scans and 40 guesses with the bonds half made, and refined the lowest, which it also tried at 24 other places. Another learned potential climbed from 32 copies of the lowest tops. DFT tried 2 of the lowest paths, and a lower one may exist. Moves between sites and conformers are taken to be faster than the step. One calculator jumped between all these structures, which is the likely cause of any warning on its trajectory's energy.", "known_errors": ["Against 15 barriers of small molecules on Ru, Rh, Ir and NiAl, derived from measurements (three are those of functionals that match molecular beams, one of them RPBE), the mean absolute error was 0.41 eV (46% of the mean size) in rev-vdW-DF2, 0.50 (55%) in r²SCAN+rVV10, 0.35 (39%) in optB88-vdW and 0.16 (18%) in RPBE. On average rev-vdW-DF2 put the 7 from the gas 0.56 eV (77%) too low, the 5 splittings on the surface 0.29 eV (31%) too low and the 3 recombinations 0.28 eV (22%) too high. In rev-vdW-DF2, 29 differences between them of over 0.2 eV (0.87 on average) were 58% off, and 86% had the right sign. So rev-vdW-DF2 missed our pass mark (0.2 eV and 25%, with differences under 50% off and 85% right in sign). RPBE met it. Trends between faces are barely tested. No measured case had a halogen, a precursor or a large ligand, or was on Mo or a silicide.", "A random 162 steps were searched again on PET-MAD alone, about three times as hard and from another seed. In rev-vdW-DF2 its top was over 0.1 eV lower (about 14% of a typical barrier) in 24, and that much higher in 11. Only 10 of the lower ones were converged saddles that lead to the products, and those were at most 0.5 eV lower.", "As a test of the program alone, VASP made r²SCAN+rVV10 single points on the same structures for 1099 steps of smaller fragments without spin. Its barriers differed from our DFT code's by a mean 0.004 eV (0.6% of their mean size), and by at most 0.03."], "outcome": "The top is a saddle that was converged on DFT's forces, with a negative curvature along its mode. DFT relaxations from its two sides gave the structures before and after it. Those could stop at 0.05 eV/Å, so either may be a shelf and no true minimum.", "top_above_the_reactants_eV": {"rev-vdW-DF2": 1.65, "r²SCAN+rVV10": 1.71, "optB88-vdW": 1.71, "RPBE": 1.91, "range": "0.26 eV, 15% of their mean size (0.06 eV without RPBE)"}, "top_above_the_free_molecule_eV": {"rev-vdW-DF2": -0.92, "r²SCAN+rVV10": -1.01, "optB88-vdW": -0.94, "RPBE": 0.21, "range": "1.22 eV, 158% of their mean size (0.09 eV without RPBE)", "signs": "differ, but only by RPBE's"}, "reaction_energy_eV": {"rev-vdW-DF2": 0.13, "r²SCAN+rVV10": 0.08, "optB88-vdW": 0.08, "RPBE": 0.34, "range": "0.26 eV, 165% of their mean size (0.05 eV without RPBE)", "signs": "agree"}, "rates": {"about": "By transition-state theory, at kT/h over the highest in free energy of the top and the two sides, with no tunnelling, diffusion or count of equivalent paths. Where two fragments meet, a constant is per site, and is to be multiplied by both coverages. The adsorbate's atoms vibrate harmonically on a rigid slab, with imaginary modes and those under 50 cm⁻¹ raised to that, which understates the entropy of what is loosely bound.", "°C": [200, 300, 400], "forward": {"rev-vdW-DF2_zero_point_change_to_the_top_eV": -0.2, "rev-vdW-DF2_prefactor_over_the_top_at_300_°C_per_s": "1.0e+12", "log10_rate_constant_per_s": {"rev-vdW-DF2": [-3.5, -0.7, 1.2], "r²SCAN+rVV10": [-4.1, -1.2, 0.8], "optB88-vdW": [-4.1, -1.2, 0.8], "RPBE": [-6.3, -3.0, -0.8], "range": [2.8, 2.3, 2.0], "range_without_RPBE": [0.6, 0.5, 0.4]}}, "backward": {"rev-vdW-DF2_zero_point_change_to_the_top_eV": -0.04, "rev-vdW-DF2_prefactor_over_the_top_at_300_°C_per_s": "4.6e+12", "log10_rate_constant_per_s": {"rev-vdW-DF2": [-3.2, -0.4, 1.6], "r²SCAN+rVV10": [-4.3, -1.3, 0.8], "optB88-vdW": [-4.3, -1.3, 0.8], "RPBE": [-3.7, -0.8, 1.2], "range": [1.1, 0.9, 0.8], "range_without_RPBE": [1.1, 0.9, 0.8]}}, "from_the_gas": {"about": "Of an ideal gas that is trapped at every collision, and then either leaves or takes this step, on 15 sites a nm².", "collisions_per_site_and_s_at_10_Pa": [11000.0, 9700.0, 9000.0], "log10_chance_per_collision": {"rev-vdW-DF2": [0.0, 0.0, 0.0], "r²SCAN+rVV10": [0.0, 0.0, 0.0], "optB88-vdW": [0.0, 0.0, 0.0], "RPBE": [-6.9, -6.7, -6.5], "range": [6.9, 6.7, 6.5], "range_without_RPBE": [0.0, 0.0, 0.0]}}}, "in_rev-vdW-DF2": {"apart": {"CH3CH2NCH2*": "C to 1 Al; N to 2 Al", "CH2CH2NCH2*": "C to 1 Al (×2); N to 2 Al", "H*": "H to 1 Al"}, "along_the_path": {"before": {"eV_against_the_top_on_the_structures_mesh": -1.25, "parting_C8–H11_Å": 1.1, "bonded": "C to 1 Al; N to 2 Al"}, "top": {"eV_against_the_top_on_the_structures_mesh": 0.0, "parting_C8–H11_Å": 1.49, "bonded": "C to 1 Al (×2); N to 2 Al; H to 2 Al"}, "after": {"eV_against_the_top_on_the_structures_mesh": -1.33, "parting_C8–H11_Å": 2.94, "bonded": "C to 1 Al (×2); N to 2 Al; H to 1 Al"}}, "at_the_top": {"bonds_to_the_slab_Å": {"C1–Al(s)": [2.07], "N4–Al(s)": [1.99, 2.0], "C8–Al(s)": [2.31], "H11–Al(s)": [1.92, 1.97]}, "own_bonds_Å": {"C1–N4": 1.5, "N4–C5": 1.5, "C5–C8": 1.54}, "bader_charge_e": -2.35, "bader_charges_e": {"C1": -0.36, "N4": -1.51, "C5": 0.3, "C8": -0.41}, "work_function_eV": {"clean": 3.87, "with_it": 3.63}, "largest_move_of_a_slab_atom_Å": 0.47, "wavenumbers_cm-1": "1304i 155 184 196 231 297 363 378 447 537 571 641 790 852 931 941 998 1049 1111 1134 1158 1199 1248 1321 1387 1403 1434 2802 2842 2885 2886 2923 2988", "structure_Å": "C1 0.00 0.00 1.80; H2 0.87 0.09 2.48; H3 -0.89 0.30 2.38; N4 -0.12 -1.43 1.37; C5 -0.09 -2.37 2.55; H6 -0.71 -1.91 3.34; H7 0.94 -2.42 2.93; C8 -0.60 -3.79 2.27; H9 -1.72 -3.78 2.19; H10 -0.36 -4.45 3.11; H11 0.59 -4.18 1.46; Al(s) 0.37 1.15 0.12; Al(s) 1.31 -1.67 -0.01; Al(s) -1.40 -1.94 -0.06; Al(s) -0.79 -4.81 0.20; Al(s) 1.96 -4.21 0.12"}}, "notes": ["No barrier was sought between the gas and its adsorbed state."], "run_times": ["a search for a fragment's poses with the learned potential PET-MAD (101 atoms): 798 s on 16 vCPUs (Intel Xeon).", "a search for a step's saddles with the learned potential PET-MAD (101 atoms): 1,624 s on 16 vCPUs (Intel Xeon).", "rev-vdW-DF2 search for a saddle and its ends in our DFT code, with the learned potential PET-MAD choosing the steps (101 atoms): 611 s on 16 vCPUs (AMD EPYC).", "rev-vdW-DF2 relaxation of a slab in our DFT code (90 atoms): 31 s on 16 vCPUs (AMD EPYC).", "rev-vdW-DF2 single point on a slab in our DFT code, with a search for lower electronic states, 3 runs (90 to 101 atoms): 22 to 587 s each on 16 vCPUs (AMD EPYC, Intel Xeon).", "r²SCAN+rVV10 single point on a slab in our DFT code, with a search for lower electronic states, 2 runs (90 to 101 atoms): 209 to 321 s each on 16 vCPUs (Intel Xeon).", "optB88-vdW single point on a slab in our DFT code, with a search for lower electronic states, 2 runs (90 to 101 atoms): 43 to 123 s each on 16 vCPUs (AMD EPYC, Intel Xeon).", "RPBE single point on a slab in our DFT code, with a search for lower electronic states, 2 runs (90 to 101 atoms): 66 to 205 s each on 16 vCPUs (Intel Xeon).", "searches for saddles and their ends with a learned potential, and not DFT (101 atoms): 17 s on one shared H100.", "rev-vdW-DF2 force constants of an adsorbate by finite differences in our DFT code, 2 runs (101 atoms): 684 to 893 s each on 16 vCPUs (AMD EPYC)."]}